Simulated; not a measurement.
{"formula": "NaPH2Se2", "space_group": "C2/m", "property": "effective masses", "method": {"name": "r²SCAN+rVV10 without spin–orbit coupling or phonons, as the bare bands' conductivity masses, averaged over each edge's carriers at 300 K", "program": "The DFT code and BoltzTraP2 26.3.1", "known_error": "In our tests against HSE06 with spin–orbit coupling, r²SCAN's mean masses were 8% off for the electrons of 12 semiconductors and 13% off for the holes of nine, which were mostly too light."}, "notes": ["The layers lie in the ab plane.", "A carrier's mass is the harmonic mean over directions.", "The distance to the next band is the least at one k-point, among the states within 0.1 eV of the edge.", "Coordinates of k are in the reciprocal axes of the conventional cell.", "The remaining notes are on the crystal's structure and ground state.", "The gap in r²SCAN+rVV10 is typically 20 to 30% too narrow, by our tests."], "values": {"electron_mass_mₑ": 0.49, "electron_masses_by_direction_mₑ": {"at 2° from [10−1]": 0.25, "across that direction": 0.95}, "electron_mass_within_layers_mₑ": 0.47, "electron_density_of_states_mass_mₑ": 0.92, "effective_density_of_conduction_states_at_300_K_per_cm3": 2.2e+19, "conduction_bottom_at": "near k = (0.87, 0, 0.3)", "distance_to_the_next_conduction_band_eV": 1.17, "hole_mass_mₑ": 1.1, "hole_masses_by_direction_mₑ": {"along b": 0.44, "at 6° from c": 3.0, "at 6° from the normal to the bc plane": 7.2}, "hole_mass_within_layers_mₑ": 0.83, "hole_density_of_states_mass_mₑ": 2.1, "effective_density_of_valence_states_at_300_K_per_cm3": 7.8e+19, "valence_top_at": "zone-boundary point k = (1, 0, −0.5)", "distance_to_the_next_valence_band_eV": 0.17}, "structure": {"cell": {"a": 9.831, "b": 7.527, "c": 6.675, "beta": 105.79}, "sites": [["Na", "4g", 0, 0.2231, 0], ["P", "4i", 0.313, 0, 0.2596], ["H", "8j", 0.0997, 0.3545, 0.6517], ["Se", "4i", 0.1272, 0, 0.3711], ["Se", "4i", 0.276, 0, 0.9232]], "relaxed_in": "r²SCAN+rVV10", "starting_structure": "a calculated one, made by putting other elements into a structure from the Materials Project or the Crystallography Open Database and relaxing it with the learned potential PET-OMat"}, "ground_state": {"method": "r²SCAN+rVV10", "program": "dft", "energy_above_hull_meV_per_atom": 6, "magnetic_order": "none"}, "run_times": {"this_property": ["r²SCAN+rVV10 single point with band energies, 5 runs (12 atoms, 45 k-points): from 9 s (bands at 72 k-points) to 33 s (bands at 298 k-points) on 16 vCPUs (Intel Xeon), summing to 80 s.", "r²SCAN+rVV10 single point with band energies (12 atoms, 45 k-points, bands at 1 k-point): 8 s on 4 vCPUs (Intel Xeon).", "BoltzTraP2, band interpolation and Boltzmann transport (12 atoms, 4 bands, 597 irreducible k-points): 8 s on 4 vCPUs (AMD EPYC).", "Together these used 22 vCPU-minutes."]}}